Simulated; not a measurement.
{"formula": "Sr3Ti2O7", "space_group": "I4/mmm", "property": "point defect", "of": {"defect": "interstitial H"}, "method": {"name": "HSE06 supercell at one k-point, with the atoms relaxed from where r²SCAN left them after a search in PBEsol, and corrected for its size, with r²SCAN's changes of energy in a larger supercell of 240 atoms", "program": "VASP 6.6.1, with our DFT code for the band gap and the permittivities, and pydefect 0.10.1 for the correction", "known_error": "Hydrogen's levels were 0.09 eV from measured ones on average in eight semiconductors, though in wide gaps it came out deep where a shallow state is also seen; those tests had no larger supercell and no relaxation in the hybrid."}, "notes": ["Charges from +1 to −1 were calculated, in a supercell of 108 atoms whose images lie 11.7 Å apart. There, at one mean-value k-point, away from Γ, VASP relaxed 17 defect structures with PBEsol, and then, with r²SCAN, the best at each charge that the defect held. A relaxation stops, often at its first step in the second functional, once it is predicted to gain under 4 meV more in the first or 8 meV in the second, and that gain is counted. One that runs out of steps may have up to 50 meV left. The size correction (after Kumagai and Oba) uses a static permittivity of 28 to 183 by axis.", "Only its likeliest places were calculated, so a lower one may have been missed. Only the nearest neighbours are listed, so longer bonds may be left out.", "The remaining notes are on the crystal's structure and ground state.", "The gap in r²SCAN is typically 20 to 30% too narrow, by our tests."], "caution": "Some of these results are doubtful; see the notes after them.", "values": {"host_band_gap_eV": 3.46, "stable_charges": [1, -1], "further_charges_may_be_stable": true, "transition_levels": [{"charges": "+1/-1", "above_valence_band_eV": 3.36, "below_conduction_band_eV": 0.09}]}, "structure": {"cell": {"a": 3.902, "c": 20.343}, "sites": [["Sr", "2a", 0, 0, 0], ["Sr", "4e", 0, 0, 0.1843], ["Ti", "4e", 0, 0, 0.4024], ["O", "2b", 0, 0, 0.5], ["O", "4e", 0, 0, 0.3064], ["O", "8g", 0, 0.5, 0.0961]], "relaxed_in": "r²SCAN", "starting_structure": "a measured one from the Crystallography Open Database"}, "ground_state": {"method": "r²SCAN", "program": "our DFT code", "energy_above_hull_meV_per_atom": 0, "magnetic_order": "none"}, "notes_on_the_results": {"notes": ["VASP then relaxed the perfect cell and three of the defect's structures in HSE06, on the same lattice. The perfect cell's atoms moved by up to 0.01 Å, which gained 0.03 eV, and the defect's structures were given the same moves beforehand. The valence-band top is the perfect cell's highest level, moved by r²SCAN's step from its k-point to the true top. The gap of 3.46 eV is HSE06's by our DFT code on r²SCAN's structure, plus the 0.02 eV by which relaxing widened it at the cell's k-point.", "With r²SCAN, VASP also relaxed the states that are stable or nearly so in a larger supercell, of 240 atoms whose images lie 15.3 Å apart, and corrected them likewise. That changed their energies by 0.00 eV at +1, −0.01 eV at 0 and −0.04 eV at −1. HSE06 wasn't run in that cell, and its energies at those charges are given the same changes.", "As the Fermi level rises through the gap, the defect's charge goes from +1 to −1. (+1/−1) lies 3.36 eV above the valence-band top and 0.09 eV below the conduction-band bottom. It takes more than one electron at once, but there the charge 0 lies 0.09 eV higher by a hydrogen-like estimate, so near that a negative U isn't shown.", "Counting from the valence-band top, the study from r²SCAN's energies, in HSE06's gap of 3.44 eV on r²SCAN's structure, has (+1/−1) at 3.27 eV.", "At a charge of +1, it has 1 O at 0.97 Å. At a charge of −1, it has 4 Sr at 2.32 Å and 4 O at 2.55 Å.", "The defect's own relaxation in HSE06 gained 0.02 eV at +1, 0.01 eV at 0 and 0.02 eV at −1.", "From H₂ gas at 1000 K and 1 bar, whatever else that would form, H⁺ costs −1.70 eV with the Fermi level at the valence-band top.", "The level (+1/−1) lies so near the conduction-band bottom that the charge −1 may not be stable. In such a compound of Ti, HSE06's gap may be too wide as well as too narrow, and the levels' depths err with it."]}, "run_times": {"this_property": ["Our DFT code, r²SCAN single point (12 atoms, 64 k-points): 7 s on 4 vCPUs (AMD EPYC).", "Our DFT code, HSE06 single point with band energies (12 atoms, 64 k-points, bands at 4 k-points): 12 min on 16 vCPUs (AMD EPYC).", "Our DFT code, r²SCAN single point with band energies (12 atoms, 144 k-points, bands at 4 k-points): 9 s on 4 vCPUs (AMD EPYC).", "Our DFT code, r²SCAN DFPT Γ-point phonons, permittivity and Born charges with their ground state (12 atoms, 100 k-points, further k-points of its own for the field's response): 16 s on 16 vCPUs (AMD EPYC).", "pydefect, finite-size charge corrections, 22 runs: 2 to 4 s each on 4 vCPUs, summing to 64 s.", "Its runs, timed or not, include those on the perfect crystal, and the semilocal search for the defect's structures."]}}